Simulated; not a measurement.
{"formula": "Rb2PbTe2", "space_group": "P2_1/c", "property": "electric field gradients and quadrupole couplings", "method": {"name": "r²SCAN+rVV10", "program": "dft", "known_error": "In our tests on 74 crystals, 83 quadrupole couplings of various elements lay typically 10% from the measured ones, and within 25% four times in five, though small ones can be far off."}, "notes": ["The gradients are for atoms at rest. Vzz is the tensor's principal value of largest size. A coupling is the size of eQVzz/h, for the isotope's tabulated quadrupole moment Q (Stone, IAEA, INDC(NDS)-0833, 2021). A site's number counts its element's sites in the structure's order.", "Spin–orbit coupling is left out, which can move the gradients at and beside Pb and Te. In our tests it moved some heavy elements' by next to nothing, and Bi's in Bi₂Se₃ by over half.", "We haven't compared a gradient at Pb with measurement, so the known error doesn't cover it.", "The remaining notes are on the crystal's structure and ground state.", "Without spin–orbit coupling, the gap in r²SCAN+rVV10 of a compound of Pb, Bi or Po can be far wider than the real one, as it is in PbTe and Bi₂Te₃.", "With spin–orbit coupling a gap in r²SCAN+rVV10 is usually too narrow, so it needn't be nearer the real one than the gap without."], "caution": "Some of these results are doubtful; see the notes after them.", "structure": {"cell": {"a": 10.53, "b": 9.321, "c": 9.301, "beta": 99.3}, "sites": [["Rb", "4e", 0.0695, 0.2215, 0.0235], ["Rb", "4e", 0.3305, 0.6883, 0.9799], ["Pb", "4e", 0.3703, 0.1125, 0.8594], ["Te", "4e", 0.1333, 0.5486, 0.2417], ["Te", "4e", 0.4037, 0.0662, 0.203]], "relaxed_in": "r²SCAN+rVV10", "starting_structure": "a calculated one from the Alexandria database"}, "values": {"sites": {"Rb1": {"Vzz_1e21_V_per_m2": -2.96, "asymmetry": 0.85, "Vzz_axis": "at 14° to its shortest bond (to Te)", "isotope": "87Rb", "quadrupole_coupling_size_MHz": 9.57, "highest_NQR_line_MHz": 5.33}, "Rb2": {"Vzz_1e21_V_per_m2": 2.64, "asymmetry": 0.87, "Vzz_axis": "towards a neighbouring Pb", "isotope": "87Rb", "quadrupole_coupling_size_MHz": 8.52, "highest_NQR_line_MHz": 4.77}, "Pb": {"Vzz_1e21_V_per_m2": -23.0, "asymmetry": 0.87}, "Te1": {"Vzz_1e21_V_per_m2": 26.1, "asymmetry": 0.01}, "Te2": {"Vzz_1e21_V_per_m2": 23.3, "asymmetry": 0.77}}}, "ground_state": {"method": "r²SCAN+rVV10", "program": "dft", "energy_above_hull_meV_per_atom": 31, "magnetic_order": "none"}, "notes_on_the_results": {"notes": ["Where the asymmetry is near 1, Vzz's sign and axis say little.", "The remaining notes are on the crystal's structure and ground state.", "Another structure of this formula, one built by analogy with a form of K₂PbTe₂, in space group Cmc2_1, lies 14 meV per atom below the crystal."]}, "run_times": {"this_property": ["r²SCAN+rVV10 single point with electric field gradients (20 atoms, 54 k-points): 23 s on 16 vCPUs (Intel Xeon)."]}}